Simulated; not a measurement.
{"formula": "Ba2PdZn4Ge3", "space_group": "P-4m2", "property": "relaxed structure and formation energy", "method": {"name": "r²SCAN", "program": "dft", "known_error": "On alloys and other crystals with few anions or none in our tests, it missed measured formation enthalpies by 0.05 eV per atom and volumes by 1.5% on average. Its competing phases and elements may have used any of our builds. Put on one zero, their energies agreed within 0.13 meV per atom in nine of ten, but about one magnetic run in fifty ended in another state."}, "notes": ["A learned potential took the relaxation's first steps, and DFT finished it. No distortion of lower symmetry was looked for, except any that an order of spins or orbitals brings, so the crystal may be unstable against one.", "The hull is built from a list of measured and predicted phases of these elements, in the same method. Most of those were relaxed by a learned potential and then loosely by DFT, which in a few left the potential's cell as it was.", "In our tests the cohesive energies of 22 transition metals missed by 0.4 eV per atom on average, and a compound carries its elements' errors in proportion.", "The states at the Fermi level are averaged over about 0.1 eV.", "A label such as Zn1 counts that element's sites, in the structure's order.", "Our list of phases has no other structure of this formula, so none was compared."], "structure": {"cell": {"a": 4.509, "c": 10.466}, "sites": [["Ba", "2g", 0, 0.5, 0.2489], ["Pd", "1a", 0, 0, 0], ["Zn", "1c", 0.5, 0.5, 0.5], ["Zn", "1d", 0, 0, 0.5], ["Zn", "2g", 0, 0.5, 0.8804], ["Ge", "1b", 0.5, 0.5, 0], ["Ge", "2g", 0, 0.5, 0.6312]], "relaxed_in": "r²SCAN", "before_relaxation": {"source": "a calculated one from the Alexandria database", "space_group": "P-4m2", "cell": {"a": 4.546, "c": 10.627}, "sites": [["Ba", "2g", 0, 0.5, 0.2485], ["Pd", "1a", 0, 0, 0], ["Zn", "1c", 0.5, 0.5, 0.5], ["Zn", "1d", 0, 0, 0.5], ["Zn", "2g", 0, 0.5, 0.8795], ["Ge", "1b", 0.5, 0.5, 0], ["Ge", "2g", 0, 0.5, 0.6314]]}}, "values": {"formation_energy_eV_per_atom": -0.477, "energy_above_hull_meV_per_atom": 48, "cohesive_energy_eV_per_atom": 3.05, "band_gap_eV": 0.0, "states_at_fermi_level_per_eV_per_atom": 0.26, "unenhanced_sommerfeld_coefficient_mJ_per_K2_per_mol_of_atoms": 0.6, "density_g_per_cm3": 6.72, "volume_Å3_per_atom": 21.28, "magnetic_order": "none", "dimensions_of_bonding": 3, "is_polar": false, "nearest_neighbours_Å": {"Pd–Zn": 2.58, "Zn–Ge": 2.58, "Ba–Ge": 3.43}, "neighbours": {"Ba": "6 Ge (4 at 3.43 and 2 at 3.45 Å), 2 Pd at 3.45 Å and 8 Zn at 3.46 Å [1 more Ge at 4.00 Å]", "Pd": "4 Zn at 2.58 Å, 4 Ge at 3.19 Å and 4 Ba at 3.45 Å", "Zn1 and Zn2": "4 Ge at 2.64 Å, 4 Zn at 3.19 Å and 4 Ba at 3.46 Å", "Zn3": "2 Pd at 2.58 Å, 3 Ge (2 at 2.58 and 1 at 2.61 Å) and 4 Ba at 3.46 Å", "Ge1": "4 Zn at 2.58 Å, 4 Pd at 3.19 Å and 4 Ba at 3.45 Å", "Ge2": "5 Zn (1 at 2.61 and 4 at 2.64 Å) and 4 Ba at 3.43 Å [1 more Ba at 4.00 Å]"}, "lowest_mixture_of_other_formulas": [{"formula": "Ba3Zn2Ge4", "space_group": "C2/m", "share_of_atoms": 0.45, "formation_energy_eV_per_atom": -0.62, "structure_is_from": "Alexandria"}, {"formula": "BaZn2Ge2", "space_group": "I4/mmm", "share_of_atoms": 0.25, "formation_energy_eV_per_atom": -0.446, "structure_is_from": "the Materials Project"}, {"formula": "PdZn3", "space_group": "I4/mmm", "share_of_atoms": 0.2, "formation_energy_eV_per_atom": -0.376, "structure_is_from": "the Materials Project"}, {"formula": "PdZn", "space_group": "P4/mmm", "share_of_atoms": 0.1, "formation_energy_eV_per_atom": -0.596, "structure_is_from": "the Materials Project"}], "energy_above_that_mixture_meV_per_atom": 48}, "notes_on_the_results": {"notes": ["The formation energy is relative to bcc Ba, fcc Pd (ferromagnetic in r²SCAN, unlike the real metal; the moments lower that metal by about 10 meV per Pd atom), hcp Zn and diamond Ge.", "No lower state came from starting with parallel spins."]}, "run_times": {"relaxation_and_ground_state": ["The learned potential PET-MAD, first guess at the structure, which DFT may not use (10 atoms): 9 s on 4 vCPUs (AMD EPYC).", "r²SCAN single point, 5 runs (10 atoms): from 10 s (144 k-points, light settings) to 28 s (432 k-points) on 4 vCPUs (AMD EPYC), summing to 95 s.", "r²SCAN relaxation (10 atoms, 196 k-points, 5 steps): 8 s on 16 vCPUs (AMD EPYC).", "r²SCAN single point with band energies (10 atoms, 216 k-points, bands at 121 k-points): 15 s on 16 vCPUs (AMD EPYC).", "Together these used 13 vCPU-minutes."]}}